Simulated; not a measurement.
{"formula": "Y2Ir3ZnGe4", "space_group": "P-4m2", "property": "Bader charges", "method": {"name": "r²SCAN, with Bader's analysis of the density", "program": "our DFT code", "known_error": "In our tests on over 100 crystals, our DFT code's and VASP's mean charges of an element differed by 0.01 e in the median, and by about 0.3 e at most, in perchlorates, where our DFT code's match a calculation with all the electrons."}, "notes": ["Sites are numbered by element in the order of the structure's list, and are given only where an element's atoms differ by 0.05 e or more.", "A Bader charge is not an oxidation state: in a salt it's usually smaller, and in an alloy it also counts how the atoms share the space.", "Our own script averages the atoms' charges, and gives any maximum of the density on a bond between two like atoms of a non-metal or metalloid to those atoms.", "Electrons between the atoms, as in an electride, count as an atom's unless the density has a maximum there.", "The values leave out spin–orbit coupling."], "structure": {"cell": {"a": 4.177, "c": 10.274}, "sites": [["Y", "2g", 0, 0.5, 0.2556], ["Ir", "1a", 0, 0, 0], ["Ir", "2g", 0, 0.5, 0.6264], ["Zn", "1b", 0.5, 0.5, 0], ["Ge", "1c", 0.5, 0.5, 0.5], ["Ge", "1d", 0, 0, 0.5], ["Ge", "2g", 0, 0.5, 0.8603]], "relaxed_in": "r²SCAN", "starting_structure": "a calculated one from the Alexandria database"}, "values": {"mean_charges_e": {"Y": 1.8, "Ir": -1.39, "Zn": 0.26, "Ge": 0.08}, "charges_of_unlike_sites_e": {"Ir1": -1.19, "Ir2": -1.5, "Ge1": 0.36, "Ge2": 0.34, "Ge3": -0.18}, "mean_basin_volumes_Å3": {"Y": 15.4, "Ir": 23.6, "Zn": 13.9, "Ge": 16.0}}, "ground_state": {"method": "r²SCAN", "program": "our DFT code", "energy_above_hull_meV_per_atom": 75, "magnetic_order": "none"}, "run_times": {"this_property": ["Our DFT code, r²SCAN single point with Bader charges (10 atoms, 486 k-points): 34 s on 4 vCPUs (AMD EPYC)."]}}